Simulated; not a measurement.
{"formula": "TiPdPt2", "space_group": "P4/mmm", "property": "optical response and colour of a metal", "method": {"name": "r²SCAN", "program": "dft", "known_error": "In our tests on 21 metals, its reflectance near 633 nm missed the measured one by 4 percentage points in the median, but by 19 to 28 in copper, TiN and AuAl₂, and in an earlier test by 38 in VN."}, "notes": ["The spectrum is that of independent particles, without local fields or spin–orbit coupling. The free electrons' damping isn't calculated, but taken as 0.1 eV. The transitions between bands are smeared by 0.1 eV, and their lifetimes, which would smooth peaks and dips, are left out.", "A reflectance is a flat surface's at normal incidence, and the colour is that of its mirror reflection in daylight. They and ε are means over polarisations. The film is free-standing and has that mean ε, and the sunlight is AM1.5G. The sphere is far smaller than the wavelength, and a value for a range is a mean over photon energy.", "The lowest plasmon is taken as the first energy at which ε₁ rises through zero with an ε₂ under 2, or under 5 if that zero is sharp. The strongest peak of energy loss can lie far higher. Over 8 eV ε₁ often grazes zero, so the plasmon can be many eV wide, and another zero could have counted. Its energy hasn't been tested against measurement."], "values": {"unscreened_plasma_energy_of_free_electrons_eV": 2.66, "least_unscreened_plasma_energy_over_polarisations_eV": 2.61, "polarisation_of_plasmon_and_onset": "none, as they are those of the mean ε", "lowest_plasmon_eV": 21.88, "interband_onset_eV": null, "reflectance_percent": {"450 nm": 64, "550 nm": 63, "633 nm": 63, "650 nm": 64}, "permittivity_at_633_nm": {"ε1": 12, "ε2": 46}, "interband_ε2": {"0.5 eV": 12, "0.75 eV": 17, "1 eV": 35, "1.25 eV": 39, "1.5 eV": 35, "2 eV": 44, "3 eV": 33, "5 eV": 6.6}, "colour_CIELAB": {"L*": 84, "a*": -1, "b*": -2, "C*": 2}, "sunlight_absorbed_by_an_opaque_piece_percent": 38, "daylight_through_a_10_nm_film_percent": 8, "width_of_hyperbolic_range_eV": 0.0, "absorption_of_a_small_sphere_in_water_um2_per_um3": {"400 to 700 nm": 6.5, "700 to 1350 nm": 2.0}, "mean_interband_ε2_from_800_to_2500_nm": 29}, "structure": {"cell": {"a": 3.925, "c": 3.882}, "sites": [["Ti", "1a", 0, 0, 0], ["Pd", "1c", 0.5, 0.5, 0], ["Pt", "2e", 0, 0.5, 0.5]], "relaxed_in": "r²SCAN", "starting_structure": "a calculated one from the Alexandria database"}, "ground_state": {"method": "r²SCAN", "program": "dft", "energy_above_hull_meV_per_atom": 5, "magnetic_order": "none"}, "notes_on_the_results": {"notes": ["The free electrons' plasma energy is 2.66 eV (2.7 across c and 2.6 along c). The mean ε₁ first rises through zero at 0.37 eV, but with an ε₂ of 29 that is too damped to count as a plasmon. The lowest zero that is sharp, or has little loss, is the plasmon at 21.88 eV.", "Up to 8 eV, the mean ε₂ of the transitions between bands has a local peak of 51 at 1.8 eV. It is already over 1 at 0.3 eV, the lowest energy that is looked at, so no onset is given. A clear window, in which it stays under 1 just above the plasmon, is looked for only where the plasmon lies under 5 eV.", "At 633 nm, depending on the polarisation, it reflects 62% across c and 66% along c, a contrast of 4 points.", "The absorption of a small sphere of it in water has no strong, clear peak between 0.5 and 5 eV, but rises to 77 μm² per μm³ by 5 eV. The sphere's plasmon needs ε₁ near −3.5 and a small ε₂.", "From 2.37 eV to 2.46 eV, ε₁ is negative for one polarisation and positive for another. But to count as hyperbolic it has to be larger in size than ε₂ in both, and no such range is 0.05 eV wide. Within that stretch it comes nearest at 2.42 eV, where ε is 3.9 + 48i across c and −3.1 + 45i along c."]}, "run_times": {"this_property": ["r²SCAN single point with independent-particle optics (4 atoms, 972 k-points, 73 bands, k·p interpolation between the k-points): 52 s on 4 vCPUs (AMD EPYC)."]}}